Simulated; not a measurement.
{"formula": "Ba2SnSb2", "space_group": "Cmc2_1", "property": "lattice thermal conductivity", "of": {"temperature_K": 600}, "method": {"name": "the phonons' Boltzmann equation with three-phonon, four-phonon and isotope scattering, and wave-like tunnelling between branches, on forces from r²SCAN+rVV10", "program": "The DFT code, phono3py 4.13 and FourPhonon 1.3, with our own scripts for the force constants", "known_error": "In our test of r²SCAN near 300 K on 7 crystals with such strongly damped phonons, it was typically a factor of 1.4 from the measured value, and mostly too low."}, "notes": ["The crystal is taken as perfectly ordered, and any mixing of its elements on one kind of site, as in a solid solution, would usually lower the conductivity, and greatly if their masses differ widely.", "The conductivity is a mean over directions, for the perfect lattice as it is at 0 K, whether or not that survives to this temperature.", "The force constants were fitted to the forces in 142 randomly displaced supercells, without the long-range forces of Born charges, for which the crystal's gap in r²SCAN+rVV10 is too narrow.", "The strongest bonds set the cubic forces' share, which says little of a loosely held atom.", "The carriers' medians are weighted by the heat that each mode carries, and that of the free path needn't be the product of the other two. These medians follow whichever modes still carry the heat, so more scattering can raise them.", "Branches are counted from the lowest at each wavevector.", "The phonons' mesh has 810 wavevectors, and a listed mode's share of the heat is that of all its equivalent wavevectors together. The modes nearest Γ also stand for the longer waves that the mesh misses, so their shares, and those of the lowest frequencies, depend on the mesh.", "Tunnelling between branches is in the conductivity, and is left out of the shares of the heat and of the medians.", "An element's sites are numbered in the order in which the structure lists them.", "Wavevectors q are in the reciprocal axes of the conventional cell. After ≡ comes the shortest equivalent one.", "The values leave out spin–orbit coupling."], "caution": "Some of these results are doubtful; see the notes after them.", "structure": {"cell": {"a": 4.597, "b": 22.332, "c": 7.39}, "sites": [["Ba", "4a", 0, 0.033, 0], ["Ba", "4a", 0, 0.1961, 0.3163], ["Sn", "4a", 0, 0.3924, 0.2031], ["Sb", "4a", 0, 0.1843, 0.7979], ["Sb", "4a", 0, 0.4197, 0.8265]], "relaxed_in": "r²SCAN+rVV10", "starting_structure": "a calculated one from the Alexandria database"}, "values": {"conductivity_W_per_m_K": 0.61, "conductivity_by_axis_W_per_m_K": {"a": 0.86, "b": 0.49, "c": 0.49}, "isotopically_pure_conductivity_W_per_m_K": 0.61, "conductivity_in_100_nm_grains_W_per_m_K": 0.53, "conductivity_by_axis_within_one_100_nm_grain_W_per_m_K": {"a": 0.76, "b": 0.41, "c": 0.41}, "frequency_below_which_heat_is_carried_in_100_nm_grains_cm-1": {"50%": 33, "90%": 76}, "percent_of_heat_by_the_lowest_three_branches_in_100_nm_grains": 60, "lattice_thermal_diffusivity_mm2_per_s": 0.56, "isochoric_heat_capacity_MJ_per_m3_K": 1.09, "heat_carriers": {"median_free_path_nm": 9.2, "median_speed_km_per_s": 1.5, "median_lifetime_ps": 6.1, "percent_of_heat_capacity_that_carries_half_the_heat": 1.2}, "frequency_below_which_heat_is_carried_cm-1": {"50%": 29, "90%": 72}, "percent_of_heat_by_frequency_cm-1": {"0 to 10": 8, "10 to 20": 23, "20 to 30": 21, "30 to 40": 15, "40 to 50": 9, "50 to 60": 6, "60 to 70": 7, "70 to 80": 5, "80 to 90": 3, "over 90": 4}, "percent_of_heat_by_branch": {"1": 26, "2": 18, "3": 22, "4": 6, "5": 3, "6": 3, "7 to 30": 22}, "modes_that_carry_the_most_heat": [{"branch": 3, "at": "q = (1/15, 0, 0)", "equivalent_wavevectors": 2, "frequency_cm-1": 16, "speed_km_per_s": 3.2, "lifetime_ps": 28, "percent_of_heat": 3.0}, {"branch": 3, "at": "q = (0, 1/3, 1/9)", "equivalent_wavevectors": 4, "frequency_cm-1": 21, "speed_km_per_s": 2.8, "lifetime_ps": 18, "percent_of_heat": 2.6}, {"branch": 3, "at": "q = (1/15, 0, 1/9)", "equivalent_wavevectors": 4, "frequency_cm-1": 21, "speed_km_per_s": 3.0, "lifetime_ps": 15, "percent_of_heat": 2.3}, {"branch": 3, "at": "q = (0, 1/3, 0)", "equivalent_wavevectors": 2, "frequency_cm-1": 16, "speed_km_per_s": 3.1, "lifetime_ps": 23, "percent_of_heat": 2.3}, {"branch": 1, "at": "q = (0, 1/3, 0)", "equivalent_wavevectors": 2, "frequency_cm-1": 8, "speed_km_per_s": 1.6, "lifetime_ps": 84, "percent_of_heat": 2.2}, {"branch": 1, "at": "q = (0, 0, 1/9)", "equivalent_wavevectors": 2, "frequency_cm-1": 8, "speed_km_per_s": 1.5, "lifetime_ps": 88, "percent_of_heat": 2.1}, {"branch": 3, "at": "q = (1/15, 1/3, 1/9)", "equivalent_wavevectors": 8, "frequency_cm-1": 26, "speed_km_per_s": 2.9, "lifetime_ps": 7.0, "percent_of_heat": 1.9}, {"branch": 1, "at": "q = (1/15, 1/3, 0)", "equivalent_wavevectors": 4, "frequency_cm-1": 10, "speed_km_per_s": 1.6, "lifetime_ps": 36, "percent_of_heat": 1.7}], "heat_capacity_weighted_anharmonic_linewidth_percent_of_frequency": 4.8, "cubic_forces_at_classical_thermal_displacements_percent_of_harmonic": 30, "four_phonon_percent_of_heat_carrying_phonons_scattering": 11, "tunnelling_percent_of_conductivity": 21}, "ground_state": {"method": "r²SCAN+rVV10", "program": "dft", "energy_above_hull_meV_per_atom": 3, "magnetic_order": "none"}, "notes_on_the_results": {"notes": ["The conductivity would be 11% higher without four-phonon scattering, and 1% lower in the relaxation-time approximation.", "Our own correction for the longest sound waves, which phono3py's mesh samples poorly, gives 10% of the conductivity.", "The grains' walls are taken to scatter every phonon. The conductivity in grains includes 0.13 W/(m K) of tunnelling, which was calculated again with the walls' scattering added to the modes' widths. The values by axis within one grain include tunnelling.", "Tunnelling isn't calculated again for the mean values without four-phonon scattering and with one isotope of each element, but is held at 0.13 W/(m K).", "By the fitted force constants, the lowest optical mode at Γ is 36 cm⁻¹, moving the atoms mostly along c, with 49% of its kinetic energy on Sb (28% on Sb1 and 21% on Sb2), 26% on Sn and 25% on Ba (16% on Ba2); and the lowest mode of the waves that double the cell, at the zone-boundary point q = (1, 0, 0) ≡ (0, 1, 0), is 21 cm⁻¹, moving the atoms mostly along c, with 39% of its kinetic energy on Ba (30% on Ba1), 39% on Sb (23% on Sb2 and 16% on Sb1) and 22% on Sn. Under 40 cm⁻¹ the fit can be off by tens of cm⁻¹, and can hide a weak instability. A mode can be low because its atoms are heavy, so these shares needn't show which atom is held most loosely.", "At 600 K its phonons are strongly damped. Heat then also shifts their frequencies, which is left out, and can change the value by a third or more.", "A separate calculation of its harmonic spectrum, by frozen waves, found no imaginary mode at its own wavevectors.", "The remaining notes are on the crystal's structure and ground state.", "In r²SCAN+rVV10, a gap as narrow as this crystal's is often half the real one, or less."]}, "run_times": {"this_property": ["Drawing of randomly displaced supercells: 1 s on 4 vCPUs (AMD EPYC).", "r²SCAN+rVV10 single point, 146 runs: from 12 s (30 atoms, 18 k-points) to 2.0 min (50 atoms, 18 k-points) on 16 vCPUs, summing to 79 min.", "phono3py and FourPhonon, phonon Boltzmann transport with three-phonon scattering and randomly sampled four-phonon processes, after a fit of force constants to given forces (10 atoms, 810 three-phonon q-points): 3.5 min on 16 vCPUs (Intel Xeon).", "Together these used 22 vCPU-hours."]}}